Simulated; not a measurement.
{"formula": "Cs2Na(CO3)2", "space_group": "R-3m", "property": "magnetic moments under pressure", "method": {"name": "r²SCAN, from cells of slightly less and more volume with the shape and atoms relaxed, at 0 K", "program": "dft", "known_error": "In our tests of r²SCAN on three strongly magnetic metals, the net moment's fall with pressure was within 12% of the measured one in two of them, but three times too small in YFe₂, and in 29 crystals whose d ln m/d ln V was 1 or more, another meta-GGA found no magnetic order in half, and typically differed by a factor of two in the rest."}, "notes": ["The remaining notes are on the crystal's structure and ground state.", "r²SCAN can give a metal moments that are too large, or that the real one lacks, and can choose the wrong order."], "caution": "Some of these results are doubtful; see the notes after them.", "structure": {"cell": {"a": 5.857, "c": 18.214}, "sites": [["Cs", "6c", 0, 0, 0.218], ["Na", "3a", 0, 0, 0], ["C", "6c", 0, 0, 0.4042], ["O", "18h", 0.1263, 0.8737, 0.5959]], "relaxed_in": "r²SCAN", "starting_structure": "a calculated one from the Alexandria database"}, "values": {"log_moment_slope_with_log_volume": 0.05, "hydrostatic_bulk_modulus_GPa": 22.7}, "ground_state": {"method": "r²SCAN", "program": "dft", "energy_above_hull_meV_per_atom": 30, "magnetic_order": "ferromagnetic", "kind_of_order_is_decided_in_this_method": false}, "notes_on_the_results": {"notes": ["With 2% less and more volume (steps of 0.02 in ln V), and the shape and atoms relaxed, in the same magnetic order, the pressure changes by +0.49 and −0.42 GPa, which is a bulk modulus of 22.7 GPa. Each 1% of volume changes a by 0.12% and c by 0.75%.", "The integral of the spin density's size, which is 0.11 μB per atom, changes by −0.09% when squeezed and by +0.09% when stretched, so d ln m/d ln V is 0.05. The net moment doesn't change.", "Its elastic constants didn't settle whether the structure is mechanically stable, and these results are for it with its symmetry kept.", "The remaining notes are on the crystal's structure and ground state.", "The magnetic order is undecided, since a rougher run with opposed spins, which are slight within the atomic spheres, ended near or below parallel spins and wasn't followed up.", "The ground state's Fermi level lies less than 0.1 eV above a gap of about 0.5 eV, with 1 electron between them for every 11 atoms, and about 0.2 eV below a gap of about 5.2 eV, with 1 hole between them for every 11 atoms. The crystal's carriers and moments are those of holes in its anions' p bands. A functional without exact exchange spreads such holes too far, and so can a hybrid on the same symmetric structure. A real crystal would probably trap them, on single anions or in bonds between two, and not be a magnetic metal."]}, "run_times": {"this_property": ["r²SCAN relaxation in a fixed cell, 7 runs (11 atoms, 675 k-points, spin-polarised): from 9 s (3 steps) to 87 s (6 steps) on 16 vCPUs, summing to 2.8 min."]}}